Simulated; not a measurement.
{"material": "amorphous SiO₂/largely crystalline HfO₂ with an oxide layer of 75% Nb and 25% Ba", "family": "dipole layers between amorphous silica and largely crystalline hafnia", "design": {"dopant": "Nb", "codopant": "Ba", "share": 25}, "added_cations_1e14_per_cm2": {"Ba": 1.81, "Nb": 5.44}, "method": "Learned potentials made this structure. NEP89 quenched the two films, and PET-MAD relaxed them, and then, with every mass set to 25 u, melted the middle of the stack at 5000 K, held it at 3200 K for 4.5 ps, cooled it to 1400 K in 9 ps and then to 100 K, and relaxed it. r²SCAN at 500 eV (PAW, Γ point, dipole correction) then relaxed it for up to 12 steps, towards 0.12 eV/Å. Atoms tagged 0 stayed where the potentials put them, and those tagged 2 moved as one body. The undoped stacks' and crystalline oxides' values were calculated beforehand in the DFT code, with the same PAW files. A threshold shift is the vacuum step of a blank, which is the same stack with a layer of HfO₂, less this stack's.", "check_against_measurements": "This method missed its check: for six elements, differences between mean shifts were 0.32 V off, where 0.25 was allowed and predicting no change gives 0.44. That supports a large change's direction, and not its size. The other quantities are unchecked. No measured shift was compared for Ba. No measured shift was compared for Nb.", "limits": "There is no silicon channel, gate metal or fixed charge, and the layer was put at the interface by hand. The potentials have no explicit long-range electrostatics. PET-MAD's energies favour large dipoles more than r²SCAN's do, so it probably exaggerates differences between layers. The slab's free faces can set its gap. The melt's height is fixed by an assumed volume for each oxide, which the added thickness mostly repeats.", "note": "This is one small glass. Its step scatters from glass to glass by 0.6 to 1.2 V, depending on the layer, so only the mean of many is a prediction. A state's shares are as the DFT code divides it among the atoms, and another division would give other shares.", "zero_of_the_shifts": "The blank only adds HfO₂ to HfO₂, which should shift nothing, yet its vacuum step lies 0.26 ± 0.05 V from that of the stack with no layer, for an unknown cause. So the zero of these shifts is unsure by about that much, and those from the blank were mostly more negative than the measured ones.", "threshold_shift_of_all_cells_V": {"mean": -0.672, "standard_error": 0.066, "cells": 127, "mean_from_the_stack_with_no_layer": -0.406}, "r2SCAN": {"vacuum_step_hafnia_less_silica_eV": -0.251, "slab_gap_eV": 3.042, "highest_filled_state_shares": {"O": 0.95, "Si": 0.0, "Hf": 0.04, "Nb": 0.0, "Ba": 0.0}, "lowest_empty_state_shares": {"O": 0.31, "Si": 0.01, "Hf": 0.0, "Nb": 0.67, "Ba": 0.01}, "threshold_shift_V": -1.426, "largest_force_left_eV_per_angstrom": 0.412, "dopants": {"Ba": {"effective_coordination_number": 5.14, "oxygen_bond_angstrom": 2.719, "share_of_its_oxygens_on_Si": 0.42, "share_of_its_oxygens_on_Hf": 0.42}, "Nb": {"effective_coordination_number": 4.58, "oxygen_bond_angstrom": 1.914, "share_of_its_oxygens_on_Si": 0.33, "share_of_its_oxygens_on_Hf": 0.38}}, "Si_O_Si_bridges": 44, "oxygens_on_one_Si": 8, "O_O_bonds": 0}, "structure_from_the_learned_potentials": {"cell_angstrom": [10.5, 10.5, 30.0], "elements": "O O O O Si O O Si Si Si O O Si O O O O Si Si O O O O O Si Si O Si O O O O O Si Si Si O Si Si Si Si O O O O O O Si O O O O O O O O O O Si Si Si O O Si O O Si O O O Si O O O Hf O O Hf O O O Hf O O Hf O Hf Hf O O O O Hf Hf Hf O O O Hf Hf O O O O O O O Hf Hf Hf Hf O O Hf Hf O O O O Hf O O Hf Hf O Hf O Hf O O O Hf O O O O O O Hf O O O O O Nb O O Nb O O Nb O O Nb Nb O O O O Ba O O Nb O O O Ba O O", "tags": "0100101111100111011011101001101010000000011100100110101000010000011011102121121212222122211211122112222222111111122211111211211212121212222212111111111111111111111111111", "positions_angstrom": [[6.782, 2.084, 7.621], [3.131, 8.355, 11.901], [2.41, 1.189, 8.419], [6.141, 0.869, 5.382], [6.696, 5.457, 13.469], [6.708, 7.78, 6.65], [4.987, 8.071, 10.262], [8.331, 0.741, 11.842], [10.258, 4.535, 9.744], [3.608, 8.969, 10.496], [9.935, 4.433, 12.667], [4.824, 8.987, 5.503], [7.979, 6.825, 7.068], [4.664, 2.07, 12.241], [4.907, 5.563, 10.34], [1.007, 3.463, 9.722], [10.348, 5.186, 8.304], [2.32, 2.457, 9.674], [8.781, 7.168, 9.965], [9.706, 1.882, 8.024], [2.275, 1.849, 11.206], [7.869, 6.058, 14.495], [9.878, 6.024, 10.436], [5.014, 4.557, 7.819], [5.348, 0.979, 11.229], [10.426, 5.354, 6.688], [1.465, 5.712, 6.236], [8.703, 3.718, 11.943], [2.401, 9.096, 9.397], [2.702, 5.34, 8.514], [9.01, 3.66, 10.35], [10.083, 3.88, 6.132], [8.524, 2.196, 12.546], [9.359, 0.531, 8.858], [7.016, 2.098, 6.009], [4.957, 0.007, 6.11], [5.346, 5.989, 5.56], [6.513, 0.741, 8.479], [1.21, 9.049, 8.142], [5.143, 7.518, 6.17], [9.977, 2.309, 6.478], [7.292, 6.782, 10.482], [8.857, 10.045, 12.787], [6.093, 5.685, 17.117], [9.336, 6.486, 6.193], [7.905, 10.429, 8.497], [6.016, 1.436, 9.844], [2.366, 6.455, 7.387], [0.948, 1.643, 6.143], [3.072, 8.993, 14.79], [6.705, 0.478, 12.004], [7.331, 5.355, 7.258], [9.302, 8.541, 10.667], [8.602, 1.874, 5.669], [3.656, 3.375, 9.628], [1.222, 7.476, 7.932], [6.362, 3.542, 5.609], [3.753, 7.246, 7.033], [2.174, 0.802, 6.823], [5.755, 6.802, 10.958], [5.979, 4.816, 6.538], [10.334, 9.829, 8.417], [5.356, 10.391, 7.708], [4.13, 4.898, 9.135], [1.809, 9.721, 6.795], [7.558, 4.385, 18.88], [3.013, 2.097, 12.66], [3.577, 0.885, 6.002], [9.185, 0.819, 10.46], [5.827, 6.557, 12.592], [9.691, 8.759, 12.233], [8.545, 7.534, 8.388], [7.601, 5.494, 22.792], [7.612, 6.893, 19.1], [2.349, 6.613, 23.088], [0.615, 6.644, 18.879], [0.555, 4.908, 15.05], [9.351, 1.362, 23.09], [7.57, 9.643, 18.929], [7.598, 8.02, 22.6], [0.526, 1.578, 18.907], [4.099, 4.03, 24.188], [4.091, 2.773, 22.605], [5.849, 7.986, 24.551], [2.348, 1.365, 23.09], [1.744, 6.353, 12.848], [5.851, 6.612, 23.083], [4.098, 9.279, 24.186], [2.352, 5.179, 24.618], [0.476, 9.497, 18.889], [0.706, 7.625, 14.719], [0.596, 8.02, 22.602], [7.584, 8.274, 20.52], [2.394, 0.282, 19.149], [4.055, 3.012, 20.423], [5.852, 5.178, 24.612], [0.597, 2.771, 22.607], [5.853, 9.415, 20.813], [5.844, 0.332, 19.377], [5.85, 1.362, 23.088], [9.35, 2.735, 24.56], [2.347, 7.987, 24.558], [5.849, 10.426, 24.615], [2.35, 10.428, 24.616], [4.099, 0.248, 22.796], [7.599, 2.77, 22.604], [4.111, 6.911, 18.907], [9.24, 5.602, 19.219], [7.567, 3.049, 20.487], [0.512, 2.941, 20.446], [4.085, 8.243, 20.465], [2.372, 6.841, 20.856], [8.293, 3.279, 16.24], [0.599, 9.275, 24.187], [7.6, 9.275, 24.185], [9.35, 10.425, 24.616], [9.316, 0.713, 17.194], [9.372, 7.36, 12.937], [5.799, 6.876, 20.927], [9.281, 0.27, 19.359], [9.412, 6.831, 20.918], [7.6, 0.245, 22.798], [2.55, 5.632, 18.906], [5.859, 5.603, 19.251], [9.348, 7.984, 24.554], [0.623, 8.125, 20.449], [10.289, 3.873, 18.414], [7.601, 4.028, 24.185], [5.845, 4.135, 20.746], [9.348, 5.178, 24.614], [2.313, 0.092, 17.068], [0.6, 4.027, 24.191], [2.293, 1.642, 20.884], [5.848, 2.738, 24.556], [2.319, 9.37, 20.629], [0.6, 0.244, 22.797], [0.601, 5.492, 22.798], [2.348, 2.737, 24.562], [9.351, 6.611, 23.085], [4.091, 8.022, 22.602], [9.356, 1.591, 20.951], [4.098, 5.496, 22.797], [7.586, 1.642, 19.052], [6.016, 4.511, 14.596], [2.038, 8.266, 13.452], [0.721, 9.244, 12.505], [5.82, 1.622, 20.958], [3.359, 0.338, 15.566], [2.616, 3.442, 13.515], [4.206, 4.398, 18.93], [9.833, 2.489, 17.16], [9.346, 9.331, 20.79], [9.356, 4.162, 20.73], [7.546, 5.138, 16.223], [2.168, 3.71, 15.495], [3.429, 2.361, 15.816], [4.117, 1.604, 19.01], [7.334, 4.48, 12.316], [8.945, 6.013, 17.03], [6.395, 2.01, 14.567], [4.22, 10.428, 10.833], [2.834, 0.842, 13.669], [0.121, 5.968, 13.624], [2.123, 4.145, 20.233], [4.178, 9.652, 18.953], [2.483, 4.873, 16.888], [10.008, 8.461, 16.738], [5.111, 0.217, 15.864], [0.754, 2.484, 15.977]]}, "structure_after_r2SCAN": {"cell_angstrom": [10.5, 10.5, 30.0], "elements": "O O O O Si O O Si Si Si O O Si O O O O Si Si O O O O O Si Si O Si O O O O O Si Si Si O Si Si Si Si O O O O O O Si O O O O O O O O O O Si Si Si O O Si O O Si O O O Si O O O Hf O O Hf O O O Hf O O Hf O Hf Hf O O O O Hf Hf Hf O O O Hf Hf O O O O O O O Hf Hf Hf Hf O O Hf Hf O O O O Hf O O Hf Hf O Hf O Hf O O O Hf O O O O O O Hf O O O O O Nb O O Nb O O Nb O O Nb Nb O O O O Ba O O Nb O O O Ba O O", "tags": "0100101111100111011011101001101010000000011100100110101000010000011011102121121212222122211211122112222222111111122211111211211212121212222212111111111111111111111111111", "positions_angstrom": [[6.782, 2.084, 7.621], [3.045, 8.068, 11.758], [2.41, 1.189, 8.419], [6.141, 0.869, 5.382], [6.515, 5.25, 13.233], [6.708, 7.78, 6.65], [4.966, 8.053, 10.161], [8.288, 0.66, 11.792], [10.213, 4.496, 9.725], [3.558, 8.871, 10.475], [9.724, 4.32, 12.448], [4.824, 8.987, 5.503], [7.979, 6.825, 7.068], [4.722, 1.948, 12.213], [4.947, 5.549, 10.291], [0.982, 3.443, 9.751], [10.348, 5.186, 8.304], [2.312, 2.447, 9.658], [8.772, 7.176, 9.976], [9.706, 1.882, 8.024], [2.308, 1.739, 11.131], [7.672, 5.793, 14.243], [9.818, 5.985, 10.436], [5.014, 4.557, 7.819], [5.351, 0.82, 11.219], [10.426, 5.354, 6.688], [1.465, 5.712, 6.236], [8.481, 3.642, 11.716], [2.381, 9.113, 9.37], [2.702, 5.34, 8.514], [8.901, 3.602, 10.141], [10.083, 3.88, 6.132], [8.242, 2.163, 12.388], [9.359, 0.531, 8.858], [7.016, 2.098, 6.009], [4.957, 0.007, 6.11], [5.346, 5.989, 5.56], [6.513, 0.741, 8.479], [1.21, 9.049, 8.142], [5.143, 7.518, 6.17], [9.977, 2.309, 6.478], [7.278, 6.882, 10.515], [8.953, 10.099, 12.809], [5.491, 5.552, 16.585], [9.336, 6.486, 6.193], [7.905, 10.429, 8.497], [5.987, 1.374, 9.853], [2.366, 6.455, 7.387], [0.948, 1.643, 6.143], [3.172, 8.838, 14.622], [6.703, 0.181, 11.909], [7.331, 5.355, 7.258], [9.361, 8.503, 10.724], [8.602, 1.874, 5.669], [3.637, 3.381, 9.627], [1.222, 7.476, 7.932], [6.362, 3.542, 5.609], [3.753, 7.246, 7.033], [2.174, 0.802, 6.823], [5.722, 6.817, 10.92], [5.979, 4.816, 6.538], [10.334, 9.829, 8.417], [5.356, 10.391, 7.708], [4.13, 4.898, 9.135], [1.809, 9.721, 6.795], [6.962, 4.104, 18.114], [3.068, 1.958, 12.566], [3.577, 0.885, 6.002], [9.208, 0.778, 10.458], [5.677, 6.497, 12.53], [9.726, 8.751, 12.294], [8.545, 7.534, 8.388], [6.927, 5.197, 22.2], [6.966, 6.573, 18.626], [1.675, 6.316, 22.497], [-0.004, 6.409, 18.353], [0.215, 4.687, 14.826], [8.677, 1.065, 22.498], [6.945, 9.337, 18.276], [6.925, 7.723, 22.008], [-0.107, 1.326, 18.334], [3.425, 3.733, 23.597], [3.417, 2.476, 22.014], [5.176, 7.689, 23.96], [1.675, 1.068, 22.498], [1.55, 6.115, 12.679], [5.177, 6.315, 22.492], [3.425, 8.982, 23.595], [1.678, 4.882, 24.027], [-0.167, 9.26, 18.318], [0.8, 7.347, 14.685], [-0.078, 7.723, 22.011], [6.903, 8.027, 19.942], [1.69, -0.013, 18.677], [3.433, 2.712, 19.867], [5.179, 4.881, 24.02], [-0.076, 2.474, 22.016], [5.183, 9.153, 20.109], [5.144, 0.054, 18.611], [5.176, 1.065, 22.497], [8.676, 2.438, 23.968], [1.673, 7.69, 23.966], [5.176, 10.129, 24.023], [1.677, 10.131, 24.024], [3.425, -0.05, 22.205], [6.925, 2.473, 22.013], [3.473, 6.639, 18.362], [8.654, 5.356, 18.682], [6.913, 2.731, 19.864], [-0.135, 2.691, 19.9], [3.431, 7.977, 19.898], [1.726, 6.557, 20.292], [8.004, 3.068, 15.799], [-0.075, 8.978, 23.596], [6.926, 8.978, 23.594], [8.676, 10.128, 24.025], [8.782, 0.498, 16.544], [9.281, 7.449, 13.112], [5.116, 6.614, 20.359], [8.584, -0.007, 18.731], [8.789, 6.565, 20.36], [6.926, -0.052, 22.206], [1.903, 5.384, 18.468], [5.202, 5.36, 18.67], [8.675, 7.686, 23.963], [-0.052, 7.876, 19.889], [9.859, 3.673, 17.903], [6.927, 3.731, 23.593], [5.276, 3.869, 20.128], [8.675, 4.88, 24.022], [1.668, -0.123, 16.523], [-0.074, 3.73, 23.6], [1.602, 1.342, 20.323], [5.175, 2.441, 23.965], [1.637, 9.086, 20.138], [-0.074, -0.053, 22.205], [-0.072, 5.195, 22.207], [1.674, 2.44, 23.97], [8.678, 6.314, 22.494], [3.417, 7.725, 22.011], [8.677, 1.305, 20.325], [3.425, 5.199, 22.206], [6.906, 1.358, 18.387], [5.856, 4.184, 14.272], [2.058, 7.978, 13.424], [0.778, 9.114, 12.591], [5.161, 1.339, 20.301], [3.132, 0.158, 15.507], [2.588, 3.325, 13.319], [3.554, 4.125, 18.437], [9.518, 2.225, 16.647], [8.671, 9.076, 20.182], [8.662, 3.87, 20.134], [7.038, 4.851, 15.964], [1.919, 3.494, 15.18], [3.115, 2.17, 15.718], [3.38, 1.325, 18.445], [7.11, 4.44, 11.942], [8.437, 5.867, 16.623], [6.32, 1.555, 14.684], [4.175, 10.304, 10.904], [2.923, 0.711, 13.584], [-0.083, 5.808, 13.464], [1.496, 3.859, 19.772], [3.41, 9.355, 18.369], [2.169, 4.792, 16.41], [9.388, 8.246, 16.103], [4.81, 0.114, 16.308], [0.467, 2.234, 15.49]]}, "run_times": ["melt and quench of 2 cells with the learned potential PET-MAD, 64 runs (169 atoms): 2,236 to 5,344 s each on 4 vCPUs (AMD EPYC, Intel Xeon).", "r²SCAN relaxation, 127 runs (169 atoms): 127 to 1,087 s each on 16 vCPUs (AMD EPYC, Intel Xeon).", "HSE06 single point, 4 runs (169 atoms): 777 to 958 s each on 16 vCPUs (Intel Xeon)."]}